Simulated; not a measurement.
{"formula": "RuRh4In5", "space_group": "P4/mmm", "property": "optical response and colour of a metal", "method": {"name": "r²SCAN", "program": "dft", "known_error": "In our tests on 21 metals, its reflectance near 633 nm missed the measured one by 4 percentage points in the median, but by 19 to 28 in copper, TiN and AuAl₂, and in an earlier test by 38 in VN."}, "notes": ["The spectrum is that of independent particles, without local fields or spin–orbit coupling. The free electrons' damping isn't calculated, but taken as 0.1 eV. The transitions between bands are smeared by 0.1 eV, and their lifetimes, which would smooth peaks and dips, are left out.", "A reflectance is a flat surface's at normal incidence, and the colour is that of its mirror reflection in daylight. They and ε are means over polarisations. The film is free-standing and has that mean ε, and the sunlight is AM1.5G. The sphere is far smaller than the wavelength, and a value for a range is a mean over photon energy.", "The lowest plasmon is taken as the first energy at which ε₁ rises through zero with an ε₂ under 2, or under 5 if that zero is sharp. The strongest peak of energy loss can lie far higher. Over 8 eV ε₁ often grazes zero, so the plasmon can be many eV wide, and another zero could have counted. Its energy hasn't been tested against measurement."], "structure": {"cell": {"a": 3.208, "c": 15.963}, "sites": [["Ru", "1a", 0, 0, 0], ["Rh", "2g", 0, 0, 0.2013], ["Rh", "2g", 0, 0, 0.4003], ["In", "1d", 0.5, 0.5, 0.5], ["In", "2h", 0.5, 0.5, 0.0981], ["In", "2h", 0.5, 0.5, 0.299]], "relaxed_in": "r²SCAN", "starting_structure": "a calculated one from the Alexandria database"}, "values": {"unscreened_plasma_energy_of_free_electrons_eV": 4.11, "least_unscreened_plasma_energy_over_polarisations_eV": 3.87, "polarisation_of_plasmon_and_onset": "none, as they are those of the mean ε", "lowest_plasmon_eV": 12.86, "interband_onset_eV": null, "reflectance_percent": {"450 nm": 46, "550 nm": 48, "633 nm": 50, "650 nm": 51}, "permittivity_at_633_nm": {"ε1": 0.54, "ε2": 17}, "interband_ε2": {"0.5 eV": 37, "0.75 eV": 27, "1 eV": 26, "1.25 eV": 22, "1.5 eV": 19, "2 eV": 16, "3 eV": 11, "5 eV": 8.5}, "colour_CIELAB": {"L*": 75, "a*": 1, "b*": 2, "C*": 2}, "sunlight_absorbed_by_an_opaque_piece_percent": 46, "daylight_through_a_10_nm_film_percent": 30, "width_of_hyperbolic_range_eV": 0.0, "absorption_of_a_small_sphere_in_water_um2_per_um3": {"400 to 700 nm": 18, "700 to 1350 nm": 6.7}, "mean_interband_ε2_from_800_to_2500_nm": 25}, "ground_state": {"method": "r²SCAN", "program": "dft", "energy_above_hull_meV_per_atom": 28, "magnetic_order": "none"}, "notes_on_the_results": {"notes": ["The free electrons' plasma energy is 4.11 eV (4.2 across c and 3.9 along c). The mean ε₁ first rises through zero at 1.48 eV, but with an ε₂ of 19 that is too damped to count as a plasmon. The lowest zero that is sharp, or has little loss, is the plasmon at 12.86 eV.", "Up to 8 eV, the mean ε₂ of the transitions between bands has local peaks of 9.9 at 5.2 eV and 12 at 6.8 eV. It is already over 1 at 0.3 eV, the lowest energy that is looked at, so no onset is given. A clear window, in which it stays under 1 just above the plasmon, is looked for only where the plasmon lies under 5 eV.", "Between 0.5 and 5 eV, a small sphere of it in water absorbs with its most prominent peak at 3.83 eV, where its cross-section for each volume is 43 μm² per μm³ and ε is 0.44 + 6.4i for the polarisation that absorbs most. The sphere's plasmon needs ε₁ near −3.5 and a small ε₂.", "From 3.34 eV to 3.65 eV, ε₁ is negative for one polarisation and positive for another, and that is the widest of several such stretches. But to count as hyperbolic it has to be larger in size than ε₂ in both, and no such range is 0.05 eV wide. Within that stretch it comes nearest at 3.46 eV, where ε is 0.30 + 7.7i across c and −0.31 + 8.3i along c."]}, "run_times": {"this_property": ["r²SCAN single point with independent-particle optics (10 atoms, 392 k-points, 152 bands, k·p interpolation between the k-points): 94 s on 4 vCPUs (AMD EPYC)."]}}